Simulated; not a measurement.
{"formula": "La2Ge", "space_group": "P-62m", "property": "magnetic ground state among collinear orders", "method": {"name": "r²SCAN", "program": "dft", "known_error": "On metals with no moment on V to Ni or in an f shell in our tests, it told rightly whether a magnet has a net moment or is an antiferromagnet in 4 of 7, gave moments to 7 of 18 that have no magnetic order, and made weak magnets' moments several times too large. Its competing phases and elements may have used any of our builds. Put on one zero, their energies agreed within 0.13 meV per atom in nine of ten, but about one magnetic run in fifty ended in another state."}, "notes": ["The moments are spins alone, and a site's is that within a sphere whose radius is about 0.4 of its atom's shortest bond.", "A label such as La1 counts that element's sites, in the structure's order.", "The polarisation is averaged over about 0.1 eV.", "r²SCAN can give a metal moments that are too large, or that the real one lacks, and can choose the wrong order."], "caution": "Some of these results are doubtful; see the notes after them.", "values": {"magnetic_order": "ferromagnetic", "kind_of_order_is_decided_in_this_method": true, "net_moment_μB_per_formula_unit": 1.95, "magnetisation_T": 0.25, "site_moments_μB": {"La1": 0.49, "La2": 0.37, "Ge1": -0.06, "Ge2": -0.05}, "spin_polarisation_at_fermi_level_percent": 77, "list_of_orders": [{"order": "parallel spins", "energy_meV_per_magnetic_atom": 0}, {"order": "spins opposed in 2/3 of the La1–La2 pairs at 3.59 Å, none at 3.77 Å, 2/3 of the La1–La1 pairs at 4.39 Å and none at 4.55 Å (0.3 μB on La)", "energy_meV_per_magnetic_atom": 14.1}, {"order": "parallel spins (0.2 to 0.5 μB on only 5/6 of the La)", "energy_meV_per_magnetic_atom": 17.0}, {"order": "spins opposed in all of the La1–La2 pairs at 3.59 Å, none at 3.77 Å, 2/3 of the La1–La1 pairs at 4.39 Å and none at 4.55 Å (0.3 μB on only 2/3 of the La)", "energy_meV_per_magnetic_atom": 28}]}, "structure": {"cell": {"a": 8.391, "c": 4.546}, "sites": [["La", "3f", 0.41, 0, 0], ["La", "3g", 0.741, 0, 0.5], ["Ge", "1a", 0, 0, 0], ["Ge", "2d", "1/3", "2/3", 0.5]], "relaxed_in": "r²SCAN", "starting_structure": "a calculated one from the Open Quantum Materials Database"}, "ground_state": {"method": "r²SCAN", "program": "dft", "energy_above_hull_meV_per_atom": 24}, "notes_on_the_results": {"notes": ["By their coarse meshes of k-points, the list's energies can be several meV off.", "This is the lowest state found from 11 collinear starts. The list's distances and energies, per La, are from rougher runs with fewer k-points, on the structure relaxed from parallel spins. With the two compared states relaxed and with the full k-points, the best other state (spins opposed in 2/3 of the La1–La1 pairs at 4.39 Å and none at 4.55 Å) lies 8.5 meV per La higher. The list leaves out further states, from +17.9 up.", "The best other state, which lay at +17.9 meV per La in the rougher runs, has relaxed into a structure that differs from the ground state's by a strain of up to 2.3% and shifts of up to 0.06 Å. A start with parallel spins that is relaxed from there reaches no clearly lower form."]}}